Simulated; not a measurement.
{"material": "amorphous Si₅₄Al₂₆La₁₄B₆ oxynitride with 45% N", "nominal_atomic_percent": {"Al": 10.63, "B": 2.45, "La": 5.73, "N": 26.59, "O": 32.5, "Si": 22.09}, "how_its_cells_were_made": "The learned potential PET-MAD-S 1.6 cooled 6 melts of about 101 atoms (starting temperature 4000 to 4300 K) at 110 to 120 K/ps, with its pressure corrected to DFT's, to 45% of their starting temperature, and then to 300 K in a few ps. VASP, in r²SCAN+rVV10 without spin, then relaxed each glass's atoms and volume at 0 K. Springs kept the hot anions from pairing. So fast a quench leaves more disorder than a real glass has, and the composition may really crystallise or unmix.", "caution": "Some of these results are doubtful; see the notes after them.", "cell": "Number 6 of 6. One cell's values scatter about the glass's.", "atoms_in_the_cell": {"Al": 11, "B": 3, "La": 5, "N": 27, "O": 32, "Si": 22}, "structure": {"method": "A learned potential's quench, last relaxed in r²SCAN+rVV10 by our DFT code.", "cubic_cell_side_angstrom": 10.668, "positions_angstrom": {"Al": [[6.05, 3.08, 7.68], [10.31, 4.17, 0.87], [0.89, 3.84, 7.21], [0.18, 0.98, 7.16], [9.44, 5.7, 5.82], [1.45, 1.43, 1.79], [5.92, 5.15, 1.41], [3.77, 5.77, 3.37], [0.54, 2.2, 9.85], [5.13, 8.41, 7.52], [1.82, 2.48, 4.69]], "B": [[8.58, 1.9, 8.66], [6.46, 1.06, 9.06], [7.7, 4.77, 3.6]], "La": [[2.81, 6.87, 0.9], [3.42, 10.42, 9.97], [3.94, 3.24, 0.14], [6.39, 6.85, 5.13], [8.52, 2.38, 5.04]], "N": [[3.58, 2.94, 5.26], [4.15, 5.17, 1.73], [1.39, 3.52, 8.89], [10.47, 2.27, 1.08], [6.87, 5.79, 2.99], [6.83, 6.52, 0.56], [1.06, 6.5, 8.67], [9.57, 10.24, 0.48], [4.87, 4.51, 7.45], [4.33, 10.18, 3.27], [5.61, 2.03, 3.26], [10.15, 5.42, 2.24], [3.71, 9.42, 7.95], [8.11, 6.31, 8.51], [5.5, 7.09, 8.85], [9.3, 0.67, 3.22], [5.35, 1.7, 8.78], [9.53, 8.79, 8.62], [6.17, 3.51, 0.77], [2.11, 5.04, 6.5], [8.2, 4.87, 4.91], [7.88, 3.16, 8.22], [9.98, 1.66, 8.59], [9.27, 7.49, 6.16], [1.46, 8.05, 6.44], [3.35, 5.43, 9.64], [7.79, 0.66, 9.11]], "O": [[2.05, 5.92, 3.16], [9.91, 0.45, 5.76], [3.0, 1.98, 2.5], [5.01, 8.69, 5.62], [1.45, 10.36, 1.6], [1.26, 4.89, 0.41], [0.12, 6.32, 4.74], [0.09, 9.14, 4.36], [1.13, 1.05, 3.87], [1.08, 8.82, 10.16], [7.82, 3.47, 3.0], [2.76, 10.13, 5.47], [7.01, 8.46, 7.17], [0.75, 3.76, 4.01], [9.92, 7.02, 10.62], [6.29, 2.77, 5.88], [0.51, 8.05, 1.83], [5.08, 0.65, 5.53], [9.44, 4.38, 10.03], [1.39, 10.57, 7.7], [4.43, 5.44, 4.96], [6.36, 8.45, 2.63], [9.89, 4.68, 7.23], [4.24, 8.76, 0.91], [4.1, 7.51, 3.22], [8.72, 7.73, 2.25], [0.86, 2.39, 6.24], [7.35, 8.76, 9.96], [7.7, 1.43, 1.33], [3.65, 6.86, 7.31], [4.73, 0.9, 0.92], [2.02, 1.56, 10.64]], "Si": [[9.98, 6.97, 1.58], [3.72, 4.44, 6.11], [0.05, 7.74, 9.37], [0.09, 7.94, 5.42], [4.29, 10.02, 4.98], [5.1, 2.17, 4.93], [4.43, 5.87, 8.44], [0.38, 9.43, 0.89], [10.48, 0.09, 4.24], [4.39, 1.05, 2.47], [8.47, 7.83, 7.6], [1.7, 5.02, 9.5], [6.75, 2.59, 1.99], [2.38, 9.53, 6.95], [2.02, 6.62, 7.18], [8.76, 4.65, 8.6], [8.59, 9.83, 9.73], [9.24, 1.01, 1.58], [0.64, 5.28, 3.49], [4.75, 8.77, 2.44], [7.23, 7.2, 2.03], [6.95, 7.14, 9.69]]}}, "density": {"method": "The volume that VASP's r²SCAN+rVV10 gave after the learned potential's quench.", "known_error": "It was 4% from the measured density (root mean square) in 45 oxide glasses and dense films.", "g_per_cm3": 3.46}, "thermal_conductivity": {"method": "Calculated by the harmonic theory of Allen and Feldman, in r²SCAN+rVV10 without spin, by our plane-wave PAW DFT code. That relaxed the cell's atoms again at its volume, to 0.003 eV/Å, and found its force constants by perturbation theory, at 500 eV and Γ. They were interpolated to 4×4×4 wavevectors, with the long-ranged forces of the Born charges. A mode's diffusivity sums its couplings to the others by the heat flux, and we gave that sum's delta function a Gaussian's standard deviation of 1.6 meV, which is four spacings of the lower half of the modes. The modes have Bose–Einstein statistics, and the structure is frozen at every temperature. Anharmonicity, the long free paths of sound waves, any electrons' heat and a film's interfaces are left out.", "known_error": "It usually reads low, and it failed its check on films. For about 55 bulk oxide glasses at room temperature, it gave a median 0.8 of the measured value, and 0.65 to 1.1 for eight in ten. About a quarter of those were measured as diffusivities, which we multiplied by our own heat capacities. For 19 oxide and nitride films the median was 0.8 too, but that range was 0.5 to 1.6, and it predicted the changes between one laboratory's films no better than assuming none. In–Zn and In–Ga–Zn oxides read 0.45 to 0.75, and no oxide of Hf or Zr could be checked. Other temperatures are nearly unchecked, and the cold values can be much lower still, as Si₃N₄'s was at 100 K.", "at_300_k_w_per_m_k": 0.973, "along_x_y_and_z_at_300_k_w_per_m_k": [0.922, 1.1, 0.901], "by_temperature_w_per_m_k": {"100 K": 0.395, "150 K": 0.609, "200 K": 0.768, "250 K": 0.886, "300 K": 0.973, "400 K": 1.09, "500 K": 1.16, "600 K": 1.2}}, "dielectric_response": {"method": "Perturbation theory in r²SCAN+rVV10 by our DFT code, on a shifted 2×2×2 mesh, with the ions' part from the harmonic modes at Γ. One soft mode can dominate that part in a cell.", "known_error": "These weren't themselves checked against measurements. In 356 oxide cells both constants were a median 2% above those of a method in VASP, whose static constant erred by about 25% against measured oxides. That one was 1.6 to 1.8 times too high for five of nine films with much La or Zr, and only 0.4 to 0.6 of the four highest measured constants, those of Nb₂O₅, SrTa₂O₆, LaLuO₃ and a bismuth borate.", "electronic_dielectric_constant": 3.48, "static_dielectric_constant": 9.62, "mean_born_charges_e": {"Al": 2.72, "B": 1.78, "La": 3.96, "N": -2.32, "O": -2.0, "Si": 3.25}}, "notes_on_the_results": {"caution": ["In this cell, as last relaxed in r²SCAN+rVV10 by our DFT code, boron has only two neighbours within 2 Å at 1 of 3 sites. The learned potential's fast quench often leaves such atoms, which a real glass needn't have. In r²SCAN+rVV10, cells with them typically have a harmonic mode at 1,800 to 2,100 cm⁻¹, which cells without them lack."]}, "run_times": ["r²SCAN+rVV10 relaxation, perturbation theory with a field and Allen–Feldman sums in our DFT code (100 atoms): 385 s on 16 vCPUs (AMD EPYC)."]}